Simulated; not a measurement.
{"formula": "RbNiCr2O8", "space_group": "P-3", "property": "electric field gradients and quadrupole couplings", "method": {"name": "r²SCAN+U (U = 2.4 eV on Ni and 1 eV on Cr)", "program": "our DFT code", "known_error": "In our tests on 74 crystals, none a known magnet or with a U, 83 quadrupole couplings lay typically 10% from the measured ones, but small ones can be far off, and in four salts with nearly degenerate d orbitals Fe's Mössbauer splittings were mostly 1.6 to 3 times too large."}, "notes": ["The gradients are for atoms at rest. Vzz is the tensor's principal value of largest size. A coupling is the size of eQVzz/h, for the isotope's tabulated quadrupole moment Q (Stone, IAEA, INDC(NDS)-0833, 2021). A site's number counts its element's sites in the structure's order.", "The gradient at Ni is less sure than the known error says. In our repeats of gradients over 0.3 × 10²¹ V/m² that passed our other checks, our DFT code's and VASP's sizes differed by over a quarter at 17 of 48 sites of Ni and 12 of 44 of Ir, against 4% of all others.", "The remaining notes are on the crystal's structure and ground state.", "In our tests on oxides, the gap in r²SCAN with a U missed measured ones by 0.5 eV on average, and was about as often too wide as too narrow.", "r²SCAN+U can choose the wrong magnetic order, or give one to a crystal that really has none."], "caution": "Some of these results are doubtful; see the notes after them.", "structure": {"cell": {"a": 5.053, "c": 7.911}, "sites": [["Rb", "1a", 0, 0, 0], ["Ni", "1b", 0, 0, 0.5], ["Cr", "2d", "1/3", "2/3", 0.2921], ["O", "2d", "1/3", "2/3", 0.0892], ["O", "6g", 0.0515, 0.3299, 0.3549]], "relaxed_in": "r²SCAN+U (U = 2.4 eV on Ni and 1 eV on Cr)", "starting_structure": "a calculated one from the Alexandria database"}, "values": {"sites": {"Rb": {"Vzz_1e21_V_per_m2": 1.87, "asymmetry": 0.1, "Vzz_axis": "at 83° to its shortest bond (to O)", "isotope": "87Rb", "quadrupole_coupling_size_MHz": 6.05, "highest_NQR_line_MHz": 3.03}, "Ni": {"Vzz_1e21_V_per_m2": -4.82, "asymmetry": 0.06, "isotope": "61Ni", "quadrupole_coupling_size_MHz": 18.9, "highest_NQR_line_MHz": 9.45}, "Cr": {"Vzz_1e21_V_per_m2": 0.88, "asymmetry": 0.91, "isotope": "53Cr", "quadrupole_coupling_size_MHz": 3.18, "highest_NQR_line_MHz": 1.79}, "O1": {"Vzz_1e21_V_per_m2": 3.36, "asymmetry": 0.5, "isotope": "17O", "quadrupole_coupling_size_MHz": 2.08, "highest_NQR_line_MHz": 0.597}, "O2": {"Vzz_1e21_V_per_m2": 8.11, "asymmetry": 0.5, "isotope": "17O", "quadrupole_coupling_size_MHz": 5.02, "highest_NQR_line_MHz": 1.44}}}, "ground_state": {"method": "r²SCAN+U", "program": "our DFT code", "energy_above_hull_meV_per_atom": 72, "magnetic_order": "ferromagnetic", "kind_of_order_is_decided_in_this_method": false}, "notes_on_the_results": {"notes": ["The gradients are those of the magnetic state, whose order, uneven filling of the orbitals or slight distortion can give a site a gradient or an asymmetry that the structure's symmetry forbids. Where it makes a site's atoms differ, the largest is given. Vzz runs from −4.65 to +8.11 at O2. An NQR line leaves out the hyperfine field of that order, which would split it.", "Where the asymmetry is near 1, Vzz's sign and axis say little.", "The remaining notes are on the crystal's structure and ground state.", "The magnetic order is undecided, since the lowest states are too close to rank with confidence.", "A distortion to a lower symmetry strains the crystal by up to 2.4% and shifts atoms by up to 0.09 Å, which is averaged out in the structure that is given.", "The electrons with a U may settle in several states, and this is the lowest that a search found in this cell."]}, "run_times": {"this_property": ["Our DFT code, r²SCAN+U single point with electric field gradients (12 atoms, 256 k-points, spin-polarised): 56 s on 16 vCPUs (Intel Xeon)."]}}